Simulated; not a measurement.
{"formula": "S", "space_group": "R-3", "property": "relaxed structure and ground state", "method": {"name": "PBE0", "program": "dft", "in_general": "The crystal is relaxed with density functional theory in a plane-wave PAW code, using PBE0, a hybrid functional with a quarter of exact exchange, with spin. DFT starts from a learned potential's guess (PET-MAD or PET-OMat) where that lies near the starting structure, and from the starting structure too where the guess goes far. A few collinear magnetic orders are tried wherever a moment survives, and the relaxation keeps the starting symmetry unless such an order lowers it. All this is at 0 K, for perfectly ordered crystals, without zero-point energy, spin–orbit coupling, a Hubbard U or long-range dispersion forces. Here r²SCAN relaxes each crystal first and searches its magnetic orders. PBE0 then relaxes it again on a coarser k-mesh, and its energy is corrected to the usual mesh by the change that r²SCAN shows between the two. In HSE06, where we tested it, that leaves an error of about 2 meV per atom in an insulator, and up to 20 in a metal. Where both functionals give a crystal no moments and a gap of over 0.15 eV, and r²SCAN shows that the coarser mesh displaces its structure, that is corrected in the same way."}, "caution": "Some of these results are doubtful; see the notes after them.", "structure": {"cell": {"a": 11.096, "c": 5.555}, "sites": [["S", "18f", 0.0434, 0.1844, 0.0799]], "relaxed_in": "PBE0", "starting_structure": "a measured one from the Crystallography Open Database", "before_relaxation": {"space_group": "R-3", "cell": {"a": 10.818, "c": 4.28}, "sites": [["S", "18f", 0.0428, 0.1882, 0.1055]]}}, "values": {"volume_Å3_per_atom": 32.91, "density_g_per_cm3": 1.62, "formation_energy_eV_per_atom": 0.051, "band_gap_eV": 4.46, "least_direct_gap_eV": 4.63, "magnetic_order": "none"}, "measured": ["Measured at an unlisted temperature: a = 10.818 Å and c = 4.280 Å (Donohue et al., Journal of the American Chemical Society, 1961; COD 9012311). The relaxed volume is 36.5% larger. In the measured cell, the relaxed fractional coordinates put every atom within 0.12 Å of its measured place."], "notes_on_the_results": {"notes": ["Relaxed S: space group R-3, 6 atoms in the primitive cell, 32.91 Å³ per atom, 1.62 g/cm³", "Neighbours: S has 2 S at 2.05 Å (103° apart).", "The strongest bonds, judged by their lengths, form separate S₆ groups, and the shortest contact between those is S–S at 3.83 Å.", "Formation energy: 0.051 eV per atom, from orthorhombic S₈ (space group Fddd).", "Magnetism: no moments.", "r²SCAN had relaxed the crystal to 25.44 Å³ per atom.", "Band gap (PBE0): 4.46 eV, indirect, from a point near k = (0.06, −0.04, 0.54) to a point near k = (0.21, 0.69, 0.27). The least direct gap is 4.63 eV, at a point near k = (0.25, 0.75, 0.4). On this structure r²SCAN's gap is 2.87 eV, and its least direct gap is 3.02 eV. Here k is in the reciprocal axes of the conventional cell."], "on_the_method": {"caveats": ["Its layers, chains or molecules are all but unbound in this functional, so its volume probably depends on where the relaxation stopped."]}}, "run_times": {"this_calculation": ["r²SCAN single point, 3 runs (6 atoms): from 5 s (56 k-points, spin-polarised) to 8 s (224 k-points) on 4 vCPUs (Intel Xeon), summing to 18 s.", "r²SCAN relaxation (6 atoms, 56 k-points, 10 steps): 7 s on 4 vCPUs (AMD EPYC).", "r²SCAN relaxation (6 atoms, 320 k-points, 2 steps): 4 s on 16 vCPUs (AMD EPYC).", "PBE0 relaxation, 2 runs (6 atoms): 12 s (28 k-points, 2 steps) and 25 s (54 k-points, 11 steps) on 16 vCPUs (AMD EPYC).", "r²SCAN single point with band energies, 3 runs (6 atoms, 54 k-points): from 4 s (bands at 15 k-points) to 16 s (bands at 63 k-points) on 4 vCPUs (Intel Xeon), summing to 27 s.", "PBE0 single point with band energies (6 atoms, 54 k-points, bands at 3 k-points): 10 s on 16 vCPUs (Intel Xeon).", "Together these used 17 vCPU-minutes."]}}